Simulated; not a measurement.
{"formula": "Ga4Sb3As", "space_group": "P-43m", "property": "barrier to an ion's migration", "of": {"ion": "Ga", "charge": 3, "mechanism": "interstitial", "path": "the easiest"}, "method": {"name": "HSE06 in a supercell, on paths from nudged elastic bands in the learned potential PET-MAD", "program": "The DFT code, with UPET 0.3.1 and ASE 3.30 for the paths", "known_error": "In our tests on 21 barriers of charged defects in insulators, nearly all of them vacancies, HSE06 missed the measured one by 0.16 eV on average and was too low in 17, where r²SCAN missed by 0.13 eV; none of those had a charge of over 2, for which supercells err more."}, "notes": ["The values leave out spin–orbit coupling.", "The remaining notes are on the crystal's structure and ground state.", "With spin–orbit coupling a gap in r²SCAN+rVV10 is usually too narrow, so it needn't be nearer the real one than the gap without."], "caution": "Some of these results are doubtful; see the notes after them.", "values": {"barrier_eV": null}, "structure": {"cell": {"a": 5.993}, "sites": [["Ga", "4e", 0.241, 0.241, 0.241], ["Sb", "3c", 0, 0.5, 0.5], ["As", "1a", 0, 0, 0]], "relaxed_in": "r²SCAN+rVV10", "starting_structure": "an ordered model of a disordered alloy, made by putting other elements into a structure from the Materials Project or the Crystallography Open Database and relaxing it with the learned potential PET-OMat"}, "ground_state": {"method": "r²SCAN+rVV10", "program": "dft", "energy_above_hull_meV_per_atom": 24, "magnetic_order": "none"}, "notes_on_the_results": {"notes": ["No barrier is given, since with the charge of Ga as a simple ion, the supercell of one of the interstitial's forms has no gap left in HSE06, so either that isn't its charge, a level is partly filled, or the supercell is too small.", "The search ran in the learned potential PET-MAD, in a supercell of 64 atoms that repeats every 12.0 Å, with the crystal's lattice held. The interstitial is made by adding Ga³⁺, against a uniform background charge. A real interstitial may take a lower charge than that. The lattice is r²SCAN+rVV10's, and HSE06's own could give another barrier. Nothing is added to HSE06 for the dispersion forces that the ground state's method has.", "r²SCAN+rVV10 by the DFT code ran first, and put the saddle that seems to limit the path at 1.28 eV, with no correction for the cell's size. That isn't HSE06's value.", "As the potential relaxes it, without DFT, the interstitial can rest in several forms. Form A is at (0.50, 0.50, 0.50), with 4 Ga at 2.81 Å and 6 Sb at 3.04 Å. Form B, which is 0.26 eV higher, is at (0.00, 0.00, 0.50), with 4 Ga at 2.66 Å, 2 As at 3.03 Å and 4 Sb at 3.08 Å. Form C, which is 0.39 eV higher, is at (0.24, 0.24, 0.76), with 1 As at 2.61 Å and 3 Sb at 2.73 Å.", "Energies are counted from the interstitial's lowest form, and the potential's values, with the same correction for the cell's size, are in brackets. Those, and the lengths of the hops, come from structures that the potential relaxed and DFT didn't. The interstitial's hop calculated in HSE06 is one from form B to form C, of 2.56 Å along ⟨111⟩, with its saddle at 1.16 eV (1.05).", "The potential's own energies, on structures that it relaxed and DFT didn't, give 1.05 eV. Taken as they stand, DFT's give a path in all three directions at 1.16 eV, which includes −0.02 eV for the cell's size, from structures that the potential relaxed and DFT didn't. That figure fails a check, so it may be far off, and doesn't count as a value.", "In the supercell the potential has 1.07 eV for the saddle that limits its own easiest path, and on the same structures, with no atom moved, a second potential, PET-OMat, has 1.30 eV.", "The remaining notes are on the crystal's structure and ground state.", "In r²SCAN+rVV10, a gap as narrow as this crystal's is often half the real one, or less."]}, "run_times": {"this_property": ["HSE06 single point (8 atoms, 54 k-points): 12 s on 16 vCPUs (AMD EPYC).", "The learned potential PET-MAD, relaxations and nudged elastic bands for an interstitial's hops (65 atoms, at least 4 paths, minima and saddles relaxed again with 257 atoms): 3.5 min on 16 vCPUs (Intel Xeon).", "The learned potential PET-MAD, finite-difference Hessian to precondition DFT's steps, 2 runs (65 atoms): 69 to 77 s each on 4 vCPUs (AMD EPYC).", "r²SCAN+rVV10 single point, 2 runs (65 atoms, 4 k-points, charged cell): 33 to 42 s each on 4 vCPUs (AMD EPYC).", "r²SCAN+rVV10 single point, 2 runs (65 atoms, 4 k-points, charged cell): 18 to 19 s each on 16 vCPUs (AMD EPYC).", "HSE06 single point, 3 runs (65 atoms, 4 k-points, charged cell): 10 to 25 min each on 32 vCPUs (AMD EPYC), summing to 60 min.", "Together these used 34 vCPU-hours."]}}